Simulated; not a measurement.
{"formula": "CuMn5S8", "space_group": "F-43m", "property": "electric field gradients and quadrupole couplings", "method": {"name": "r²SCAN", "program": "dft", "known_error": "In our tests on 74 crystals, none a known magnet or with a U, 83 quadrupole couplings lay typically 10% from the measured ones, but small ones can be far off, and in four salts with nearly degenerate d orbitals Fe's Mössbauer splittings were mostly 1.6 to 3 times too large."}, "notes": ["The gradients are for atoms at rest. Vzz is the tensor's principal value of largest size. A coupling is the size of eQVzz/h, for the isotope's tabulated quadrupole moment Q (Stone, IAEA, INDC(NDS)-0833, 2021). A site's number counts its element's sites in the structure's order.", "The gradients are those of the magnetic state, whose order, uneven filling of the orbitals or slight distortion can give a site a gradient or an asymmetry that the structure's symmetry forbids. Where it makes a site's atoms differ, the largest is given. An NQR line leaves out the hyperfine field of that order, which would split it.", "The remaining notes are on the crystal's structure and ground state.", "Without a U, r²SCAN can turn an insulating sulfide or selenide with moments into a metal, as r²SCAN did GaV₄S₈ in our tests, though most such metals had no gap in HSE06 either.", "r²SCAN can give a metal moments that are too large, or that the real one lacks, and can choose the wrong order.", "r²SCAN's large moments on Mn made several metals' volumes over 5% too large in our tests."], "caution": "Some of these results are doubtful; see the notes after them.", "structure": {"cell": {"a": 10.024}, "sites": [["Cu", "4a", 0, 0, 0], ["Mn", "4c", 0.25, 0.25, 0.25], ["Mn", "16e", 0.6257, 0.6257, 0.6257], ["S", "16e", 0.3845, 0.3845, 0.3845], ["S", "16e", 0.8681, 0.8681, 0.8681]], "relaxed_in": "r²SCAN", "starting_structure": "a calculated one from the Open Quantum Materials Database"}, "values": {"sites": {"Cu": {"Vzz_1e21_V_per_m2": 0.0}, "Mn1": {"Vzz_1e21_V_per_m2": 0.0}, "Mn2": {"Vzz_1e21_V_per_m2": -0.38, "asymmetry": 0.0, "Vzz_axis": "along ⟨111⟩", "isotope": "55Mn", "quadrupole_coupling_size_MHz": 3.04, "highest_NQR_line_MHz": 0.913}, "S1": {"Vzz_1e21_V_per_m2": -1.68, "asymmetry": 0.0, "isotope": "33S", "quadrupole_coupling_size_MHz": 2.83, "highest_NQR_line_MHz": 1.41}, "S2": {"Vzz_1e21_V_per_m2": 0.96, "asymmetry": 0.0, "isotope": "33S", "quadrupole_coupling_size_MHz": 1.62, "highest_NQR_line_MHz": 0.808}}}, "ground_state": {"method": "r²SCAN", "program": "dft", "energy_above_hull_meV_per_atom": 19, "magnetic_order": "ferrimagnetic"}, "notes_on_the_results": {"notes": ["By Löwdin's projections, Mn2's d orbitals hold 5.34 electrons, and dxy + dx²−y² − (dxz + dyz)/2 − dz² is −0.01, with z along the axis of Vzz. These counts move charge from anions to cations, so they compare only between sites with like neighbours, and to about 0.03 electron. A positive imbalance makes Vzz more positive, but uneven p orbitals, which aren't counted, often outweigh it.", "At S1 and S2, a coarser mesh of k-points may change the gradient by up to a quarter, or by 0.04 × 10²¹ V/m² where it is small.", "The remaining notes are on the crystal's structure and ground state.", "Against the structure on which the magnetic orders were first compared, the lowest one's relaxation shifts atoms by up to 0.04 Å.", "The Mn ions lie on a symmetry axis and, by a rough count from the net moment, may have their d level partly filled, and no run started from a Jahn–Teller distortion that alternates from ion to ion. So r²SCAN could have missed a gap that needs such a distortion, or an order of the orbitals or charges."]}, "run_times": {"this_property": ["r²SCAN single point with electric field gradients (14 atoms, 9×9×9 k-mesh, spin-polarised): 48 s on 16 vCPUs (AMD EPYC).", "r²SCAN single point with electric field gradients (14 atoms, 7×7×7 k-mesh, spin-polarised): 1.8 min on 4 vCPUs (AMD EPYC).", "r²SCAN single point (14 atoms, 7×7×7 k-mesh, spin-polarised): 1.9 min on 4 vCPUs (AMD EPYC).", "Together these used 27 vCPU-minutes."]}}